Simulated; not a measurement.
{"formula": "Li4RhF7", "space_group": "F-43m", "property": "refractive index and optical absorption", "method": {"name": "r²SCAN by independent particles, moved to HSE06's gap, without excitons, local fields, phonons or spin–orbit coupling", "program": "dft", "known_error": "In our tests on 54 crystals with direct gaps over 1.2 eV, it missed the refractive index measured below the gap by 3% on average, while Abbe numbers were about a quarter too high, and absorption near the edge was often only half the measured."}, "notes": ["If this gap lies between the filled and the empty d levels of Rh, excitations within that shell can absorb light far below it.", "The onsets share the error of HSE06's gap. In our tests on 13 compounds of Ru, Rh or Os without moments, to which it gave under 2.3 eV, HSE06's gap was always wider than the measured one, by 0.35 eV on average.", "The remaining notes are on the crystal's structure and ground state.", "In our tests on compounds of Rh, Ir, Pd, Pt or Au with oxygen or a halogen, the gap in r²SCAN was typically 30 to 50% narrower than HSE06's, which may itself be too wide."], "caution": "Some of these results are doubtful; see the notes after them.", "structure": {"cell": {"a": 8.324}, "sites": [["Li", "16e", 0.3729, 0.3729, 0.3729], ["Rh", "4a", 0, 0, 0], ["F", "4c", 0.25, 0.25, 0.25], ["F", "24f", 0.2399, 0, 0]], "relaxed_in": "r²SCAN", "starting_structure": "a calculated one, made by putting other elements into a structure from the Materials Project or the Crystallography Open Database and relaxing it with the learned potential PET-OMat"}, "values": {"refractive_index_at_long_wavelengths": 1.45, "electronic_permittivity": 2.1, "refractive_index_at_589_nm": 1.46, "abbe_number": 59, "onset_of_direct_absorption_at_1_per_μm_eV": 4.79, "onset_above_band_gap_eV": 0.49, "onset_of_direct_absorption_at_10_per_μm_eV": 7.66, "direct_absorption_at_589_nm_per_μm": 0, "efficiency_of_an_ideal_solar_cell_0.5_μm_thick_by_direct_absorption_percent": 0.0}, "ground_state": {"method": "r²SCAN", "program": "dft", "energy_above_hull_meV_per_atom": 36, "magnetic_order": "none"}, "notes_on_the_results": {"notes": ["Every transition is moved up by 1.91 eV, which makes the least direct gap 4.30 eV, as in HSE06. That is also its band gap.", "The transition across r²SCAN's least direct gap, at X, is forbidden or nearly so: its Kane energy 2|p|²/m is under 0.01 eV. No transition at that point up to 3.0 eV higher has a mean Kane energy of 1 eV.", "Direct absorption that is under 1 per μm, but can still matter in a thick piece, begins at the least direct gap of 4.30 eV.", "Up to 11 eV, the mean ε₂, smoothed by 0.1 eV, has peaks of 1.6 at 8.0 eV and 4.7 at 9.2 eV.", "Spin–orbit coupling, which is left out, narrows the least direct gap by 0.11 eV, and may move the onsets by as much."]}, "run_times": {"this_property": ["HSE06 single point (12 atoms, 4×4×4 k-mesh): 14 s on 16 vCPUs (Intel Xeon).", "r²SCAN single point with independent-particle optics (12 atoms, 5×5×5 k-mesh, 78 bands, k·p interpolation between the k-points): 23 s on 4 vCPUs (Intel Xeon).", "r²SCAN single point with independent-particle optics (12 atoms, 5×5×5 k-mesh, 1 k-point for the optics, 22 empty bands): 8 s on 4 vCPUs (Intel Xeon).", "Together these used 5.8 vCPU-minutes."]}}